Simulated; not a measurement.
{"formula": "Pb2O3", "space_group": "P2_1/c", "property": "the gap in a hybrid whose exact exchange follows the crystal's screening at every distance", "method": {"name": "a range-separated dielectric-dependent hybrid, starting from the crystal as relaxed in r²SCAN", "program": "dft", "run_in": "DD-RSH-CAM with spin–orbit coupling", "in_general": "DD-RSH-CAM (Chen et al., 2018, Phys. Rev. Materials 2, 073803) has full exact exchange at short range, and at long range a share 1/ε∞, by r²SCAN. Elements beyond Ni bring spin–orbit coupling, except beside some lanthanides. Zero-point motion is omitted. On 37 semiconductors without O or Cu, at measured cells, its mean error was 0.16 eV, and plain HSE06's 0.22. Many oxides' gaps are 0.5 to 1 eV too wide. The DFT code gives the permittivity, the screening and the levels. Our own scripts fit the range, and find the band edges, taking levels between the k-mesh's points from a like hybrid of shorter range."}, "notes": ["The DFT code calculated the crystal as relaxed in r²SCAN, with no atom moved, and made its orbitals self-consistent in the dielectric-dependent hybrid DD-RSH-CAM. Here its share of exact exchange falls from 100% at short range to 15.3% at long range, and the rest is PBE's. The share is half way down when two electrons are 0.37 Å apart."], "values": {"band_gap_by_DD-RSH-CAM_in_eV": 2.39, "excess_of_the_least_direct_gap_over_the_band_gap_by_DD-RSH-CAM_in_eV": 0.2, "electronic_permittivity_by_r²SCAN": 6.52, "inverse_range_of_the_screening_in_Å⁻¹": 1.3}, "structure": {"cell": {"a": 7.601, "b": 5.673, "c": 7.879, "beta": 113.02}, "sites": [["Pb", "4e", 0.0871, 0.2457, 0.1165], ["Pb", "4e", 0.3876, 0.7423, 0.8499], ["O", "4e", 0.0629, 0.0697, 0.3584], ["O", "4e", 0.1907, 0.5899, 0.551], ["O", "4e", 0.3677, 0.1272, 0.7621]], "relaxed_in": "r²SCAN", "starting_structure": "a calculated one from the Materials Project"}, "notes_on_the_results": {"notes": ["The share at long range is the inverse of the electronic permittivity, which by perturbation theory in r²SCAN is 6.52, the mean of the principal values 6.38, 6.46 and 6.72.", "The inverse range, μ = 1.30 Å⁻¹, is fitted to the screening, as calculated at 1312 wavevectors in the random-phase approximation on r²SCAN's bands.", "Band gap in DD-RSH-CAM, with spin–orbit coupling: 2.39 eV, indirect, from a point near k = (0, 0.21, 0) to the zone-boundary point k = (0.5, 0, 0). The least direct gap is 2.59 eV, at the zone-boundary point k = (0.5, 0, 0). Without the coupling the band gap is 2.41 eV. The change that the coupling makes was found on a coarser k-mesh. Here k is in the reciprocal axes of the conventional cell."]}, "run_times": {"this_calculation": ["r²SCAN DFPT permittivity and Born charges with their ground state (20 atoms, 60 k-points, further k-points of its own for the field's response): 32 s on 16 vCPUs (AMD EPYC).", "RPA@r²SCAN dielectric matrix at one q-point with its ground state (20 atoms, 2 k-points, 1,304 empty bands, 150 eV screening cutoff): 25 s on 16 vCPUs (AMD EPYC).", "DD-RSH-CAM single point, 2 runs (20 atoms): 39 s (18 k-points) and 5.4 min (75 k-points) on 16 vCPUs (AMD EPYC).", "DD-RSH-CAM's screened stand-in single point with band energies, 2 runs (20 atoms): 76 s (18 k-points, bands at 7 k-points) and 8.1 min (75 k-points, bands at 8 k-points) on 16 vCPUs (AMD EPYC).", "r²SCAN+SOC single point with band energies (20 atoms, 24 k-points, with a search for the band edges over many further k-points): 42 s on 16 vCPUs (Intel Xeon).", "DD-RSH-CAM+SOC single point (20 atoms, 18 k-points): 8.8 min on 16 vCPUs (Intel Xeon).", "DD-RSH-CAM's screened stand-in+SOC single point with band energies (20 atoms, 18 k-points, bands at 3 k-points): 10 min on 32 vCPUs (Intel Xeon).", "Together these used 12 vCPU-hours."]}}